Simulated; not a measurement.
{"formula": "K2MoF5", "space_group": "C2/c", "property": "Bader charges", "method": {"name": "r²SCAN+U (U = 2.7 eV on Mo), with Bader's analysis of the density", "program": "our DFT code", "known_error": "In our tests on over 100 crystals, our DFT code's and VASP's mean charges of an element differed by 0.01 e in the median, and by about 0.3 e at most, in perchlorates, where our DFT code's match a calculation with all the electrons."}, "notes": ["A Bader charge is not an oxidation state: in a salt it's usually smaller, and in an alloy it also counts how the atoms share the space.", "Our own script averages the atoms' charges, and gives any maximum of the density on a bond between two like atoms of a non-metal or metalloid to those atoms.", "The remaining notes are on the crystal's structure and ground state.", "The gap in r²SCAN+U may be too narrow, but a U on Mo or W can also open a gap in a crystal that is really a metal.", "r²SCAN+U can choose the wrong magnetic order, or give one to a crystal that really has none."], "caution": "The crystal's structure or ground state is in some doubt; see the notes after the results.", "values": {"mean_charges_e": {"K": 0.9, "Mo": 2.16, "F": -0.79}, "mean_basin_volumes_Å3": {"K": 19.7, "Mo": 13.3, "F": 16.5}}, "structure": {"cell": {"a": 12.22, "b": 6.037, "c": 8.068, "beta": 109.14}, "sites": [["K", "8f", 0.1724, 0.4723, 0.3365], ["Mo", "4a", 0, 0, 0], ["F", "4e", 0, 0.1, 0.25], ["F", "8f", 0.1269, 0.2369, 0.5891], ["F", "8f", 0.1317, 0.2253, 0.0403]], "relaxed_in": "r²SCAN+U (U = 2.7 eV on Mo)", "starting_structure": "a calculated one from the Alexandria database"}, "ground_state": {"method": "r²SCAN+U", "program": "our DFT code", "energy_above_hull_meV_per_atom": 0, "magnetic_order": "antiferromagnetic"}, "notes_on_the_results": {"notes": ["The basins leave out 4% of the cell, where the density is under 0.001 electrons per bohr³.", "The remaining notes are on the crystal's structure and ground state.", "In rougher runs, whose k-points may differ, another magnetic order lies only 2.5 meV per Mo above the one that is given, and has a gap in r²SCAN+U that is about 0.3 eV narrower."]}, "run_times": {"this_property": ["Our DFT code, r²SCAN+U single point with Bader charges (16 atoms, 144 k-points, spin-polarised): 52 s on 16 vCPUs (Intel Xeon)."]}}